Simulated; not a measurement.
{"formula": "K2PbZr3O8", "space_group": "R3m", "property": "band gap", "method": {"name": "HSE06, without phonons or spin–orbit coupling, but for the values that name the coupling", "program": "dft", "known_error": "In our tests on crystals other than halides to which it gave 4 to 6 eV, HSE06 missed 14 measured band gaps by 0.4 eV on average, nearly always too narrow, and 28 edges of absorption by as much, either way."}, "notes": ["HSE06's band edges were sought on its k-mesh, at points where the ground state's bands lie at or near their edges, and where its own levels pointed to a narrower gap. So a place that symmetry doesn't fix is usually taken from those bands, and is only rough.", "The change that spin–orbit coupling makes to the gap is from HSE06 made self-consistent with it.", "Coordinates of k are in the reciprocal axes of the conventional cell."], "values": {"band_gap_eV": 4.77, "gap_type": "indirect", "valence_top_at": "near k = (0, 0.17, 1.48)", "conduction_bottom_at": "Γ", "least_direct_gap_eV": 5.0, "least_direct_gap_at": "zone-boundary point k = (0, 0, 1.5)", "band_gap_with_spin_orbit_eV": 4.63, "least_direct_gap_with_spin_orbit_eV": 4.69}, "structure": {"cell": {"a": 6.504, "c": 19.363}, "sites": [["K", "3a", 0, 0, 0], ["K", "3a", 0, 0, 0.3682], ["Pb", "3a", 0, 0, 0.6096], ["Zr", "9b", 0.1693, 0.8307, 0.8309], ["O", "3a", 0, 0, 0.2239], ["O", "3a", 0, 0, 0.7814], ["O", "9b", 0.147, 0.853, 0.1111], ["O", "9b", 0.1775, 0.8225, 0.5573]], "relaxed_in": "r²SCAN", "starting_structure": "a calculated one from the Alexandria database"}, "ground_state": {"method": "r²SCAN", "program": "dft", "energy_above_hull_meV_per_atom": 69, "band_gap_eV": 3.95, "band_gap_with_spin_orbit_eV": 3.84, "magnetic_order": "none"}, "run_times": {"this_property": ["HSE06 single point with band energies, 2 runs (14 atoms): 28 s (25 k-points, bands at 4 k-points) and 28 s (16 k-points, bands at 3 k-points) on 16 vCPUs (Intel Xeon).", "HSE06+SOC single point with band energies (14 atoms, 16 k-points, bands at 3 k-points): 4.1 min on 16 vCPUs (Intel Xeon).", "Together these used 80 vCPU-minutes."]}}